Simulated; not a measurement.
{"formula": "SrY2O4", "space_group": "Cmcm", "property": "lattice thermal conductivity", "of": {"temperature_K": 300}, "method": {"name": "the phonons' Boltzmann equation with three-phonon, four-phonon and isotope scattering, and wave-like tunnelling between branches, on forces from r²SCAN", "program": "The DFT code, phono3py 4.13 and FourPhonon 1.3, with our own scripts for the force constants", "known_error": "In our test of r²SCAN near 300 K on 44 crystals that are bonded in three dimensions, it lay typically 13% above single crystals' measured values and 50% above polycrystals', and one in ten was off by a factor of 2."}, "notes": ["The crystal is taken as perfectly ordered, and any mixing of its elements on one kind of site, as in a solid solution, would usually lower the conductivity, and greatly if their masses differ widely.", "The conductivity is a mean over directions, for the perfect lattice as it is at 0 K, whether or not that survives to this temperature.", "The force constants were fitted to the forces in 100 randomly displaced supercells, with Born charges found by perturbation theory with r²SCAN.", "The strongest bonds set the cubic forces' share, which says little of a loosely held atom.", "The carriers' medians are weighted by the heat that each mode carries, and that of the free path needn't be the product of the other two. These medians follow whichever modes still carry the heat, so more scattering can raise them.", "Branches are counted from the lowest at each wavevector.", "The phonons' mesh has 650 wavevectors, and a listed mode's share of the heat is that of all its equivalent wavevectors together. The modes nearest Γ also stand for the longer waves that the mesh misses, so their shares, and those of the lowest frequencies, depend on the mesh.", "Tunnelling between branches is in the conductivity, and is left out of the shares of the heat and of the medians.", "The grains' walls are taken to scatter every phonon. The values by axis within one grain have the bulk crystal's tunnelling.", "An element's sites are numbered in the order in which the structure lists them.", "Wavevectors q are in the reciprocal axes of the conventional cell.", "The remaining notes are on the crystal's structure and ground state.", "The gap in r²SCAN is typically 20 to 30% too narrow, by our tests."], "structure": {"cell": {"a": 3.363, "b": 11.15, "c": 11.096}, "sites": [["Sr", "4c", 0, 0.1128, 0.25], ["Y", "8f", 0, 0.3669, 0.0727], ["O", "4a", 0, 0, 0], ["O", "4c", 0, 0.4545, 0.25], ["O", "8f", 0, 0.2645, 0.6087]], "relaxed_in": "r²SCAN", "starting_structure": "a calculated one from the Alexandria database"}, "values": {"conductivity_W_per_m_K": 8.2, "conductivity_by_axis_W_per_m_K": {"a": 11, "b": 7.5, "c": 6.2}, "isotopically_pure_conductivity_W_per_m_K": 8.2, "conductivity_in_100_nm_grains_W_per_m_K": 5.8, "conductivity_by_axis_within_one_100_nm_grain_W_per_m_K": {"a": 8.9, "b": 4.7, "c": 3.8}, "frequency_below_which_heat_is_carried_in_100_nm_grains_cm-1": {"50%": 108, "90%": 227}, "percent_of_heat_by_the_lowest_three_branches_in_100_nm_grains": 35, "lattice_thermal_diffusivity_mm2_per_s": 3.5, "isochoric_heat_capacity_MJ_per_m3_K": 2.34, "heat_carriers": {"median_free_path_nm": 24, "median_speed_km_per_s": 3.1, "median_lifetime_ps": 7.0, "percent_of_heat_capacity_that_carries_half_the_heat": 1.8}, "frequency_below_which_heat_is_carried_cm-1": {"50%": 81, "90%": 196}, "percent_of_heat_by_frequency_cm-1": {"0 to 50": 26, "50 to 100": 33, "100 to 150": 21, "150 to 200": 11, "200 to 250": 4, "250 to 300": 1, "over 300": 4}, "percent_of_heat_by_branch": {"1": 11, "2": 21, "3": 14, "4": 10, "5": 7, "6": 2, "7 to 42": 35}, "modes_that_carry_the_most_heat": [{"branch": 3, "at": "q = (0, 1/5, 0)", "equivalent_wavevectors": 2, "frequency_cm-1": 39, "speed_km_per_s": 6.5, "lifetime_ps": 61, "percent_of_heat": 3.4}, {"branch": 4, "at": "q = (0, 1/5, 1/5)", "equivalent_wavevectors": 4, "frequency_cm-1": 56, "speed_km_per_s": 6.4, "lifetime_ps": 30, "percent_of_heat": 2.9}, {"branch": 3, "at": "q = (0, 0, 1/5)", "equivalent_wavevectors": 2, "frequency_cm-1": 37, "speed_km_per_s": 6.0, "lifetime_ps": 59, "percent_of_heat": 2.8}, {"branch": 2, "at": "q = (1/13, 1/5, 1/5)", "equivalent_wavevectors": 8, "frequency_cm-1": 48, "speed_km_per_s": 4.0, "lifetime_ps": 36, "percent_of_heat": 2.6}, {"branch": 2, "at": "q = (1/13, 1/5, 0)", "equivalent_wavevectors": 4, "frequency_cm-1": 39, "speed_km_per_s": 4.0, "lifetime_ps": 45, "percent_of_heat": 2.0}, {"branch": 2, "at": "q = (1/13, 0, 1/5)", "equivalent_wavevectors": 4, "frequency_cm-1": 37, "speed_km_per_s": 4.1, "lifetime_ps": 44, "percent_of_heat": 2.0}, {"branch": 2, "at": "q = (0, 1/5, 1/5)", "equivalent_wavevectors": 4, "frequency_cm-1": 27, "speed_km_per_s": 3.0, "lifetime_ps": 91, "percent_of_heat": 2.0}, {"branch": 2, "at": "q = (1/13, 1/5, 2/5)", "equivalent_wavevectors": 8, "frequency_cm-1": 58, "speed_km_per_s": 4.2, "lifetime_ps": 18, "percent_of_heat": 1.2}], "heat_capacity_weighted_anharmonic_linewidth_percent_of_frequency": 1.8, "cubic_forces_at_classical_thermal_displacements_percent_of_harmonic": 15, "four_phonon_percent_of_heat_carrying_phonons_scattering": 10, "tunnelling_percent_of_conductivity": 4}, "measured": ["Measured on SrY2O4 (Pnma): thermal conductivity 7.6 W/(m K) (polycrystal, 99% dense, 300 K, laser flash with DSC heat capacity).", "Measured on SrY2O4 (Pnma): thermal conductivity 7.6 W/(m K) (polycrystal, 300 K, 98.8% dense, laser flash)."], "ground_state": {"method": "r²SCAN", "program": "dft", "energy_above_hull_meV_per_atom": 32, "magnetic_order": "none"}, "notes_on_the_results": {"notes": ["The conductivity would be 15% higher without four-phonon scattering, and 1% lower in the relaxation-time approximation.", "Our own correction for the longest sound waves, which phono3py's mesh samples poorly, gives 9% of the conductivity.", "Tunnelling isn't calculated again for the mean values without four-phonon scattering, with one isotope of each element and in grains, but is held at 0.36 W/(m K).", "By the fitted force constants, the lowest optical mode at Γ is 53 cm⁻¹, moving the atoms mostly along a, with 85% of its kinetic energy on Y and 15% on O (11% on O3); and the lowest mode of the waves that double the cell, at q = (0, 0, 1/2), is 36 cm⁻¹, moving the atoms mostly along a, with 64% of its kinetic energy on Y, 19% on Sr and 18% on O (10% on O3). Under 40 cm⁻¹ the fit can be off by tens of cm⁻¹, and can hide a weak instability.", "A separate calculation of its harmonic spectrum, by frozen waves, found no imaginary mode at its own wavevectors.", "The remaining notes are on the crystal's structure and ground state.", "The crystal lies 32 meV per atom above another structure of this formula, a measured one (COD 2002282) in space group Pnma."]}, "run_times": {"this_property": ["Drawing of randomly displaced supercells: 2 s on 4 vCPUs (AMD EPYC).", "r²SCAN single point, 28 runs: from 19 s (70 atoms, 2 k-points) to 34 s (70 atoms, 3 k-points) on 4 vCPUs (AMD EPYC), summing to 12 min.", "r²SCAN single point, 76 runs: from 8 s (56 atoms, 6 k-points) to 22 s (70 atoms, 12 k-points) on 16 vCPUs (AMD EPYC), summing to 16 min.", "r²SCAN DFPT permittivity and Born charges with their ground state (14 atoms, 48 k-points, further k-points of its own for the field's response): 13 s on 16 vCPUs (AMD EPYC).", "phono3py and FourPhonon, phonon Boltzmann transport with three-phonon scattering and randomly sampled four-phonon processes, after a fit of force constants to given forces (14 atoms, 650 three-phonon q-points): 4.6 min on 16 vCPUs (AMD EPYC).", "Together these used 6.3 vCPU-hours."]}}